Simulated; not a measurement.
{"formula": "Fr2LiPuBr6", "space_group": "Fm-3m", "property": "relaxed structure and formation energy", "method": {"name": "r²SCAN+U (U = 1 eV on Pu)", "program": "dft", "known_error": "On 18 oxides and halides of Np and Pu in our tests, each left out of the fit of its elements' energies, it missed measured formation enthalpies by 0.04 eV per atom on average, but, partly against estimated enthalpies, it put some halides 0.05 to 0.27 too low."}, "notes": ["DFT took every step of the relaxation. No distortion of lower symmetry was looked for, except any that an order of spins or orbitals brings, so the crystal may be unstable against one.", "The values with spin–orbit coupling rest on a further run, with no atom moved and the spins started along c. All the others leave it out.", "The hull is built from a list of measured and predicted phases of these elements, in the same method. Most of those were relaxed by a learned potential and then loosely by DFT, which in a few left the potential's cell as it was.", "The energies of the metals with a U, and of O₂, F₂ and Cl₂, each have a shift that is fitted to measured formation enthalpies.", "The density takes Pu's mass number as 244.", "Our list of phases has no other structure of this formula, so none was compared.", "Nearly all the compounds of Fr from which the hull is built are copies of like elements' compounds, so a missing competing phase is likelier than usual.", "The moments on plutonium are the spins alone, without the orbital moment, which opposes the spin and is usually as large or larger. The real moments on plutonium, and their order, may be quite different, or they may vanish. With five 5f electrons plutonium's real moment is about 1 μB at most, and with six it is zero, so a larger spin here doesn't mean a larger real moment.", "Francium and plutonium have no stable isotopes, so this crystal is radioactive.", "The formation energy isn't corrected for spin–orbit coupling.", "In our tests on NpO₂ and PuO₂, the gap in r²SCAN+U was 0.9 to 1.4 eV too narrow (against the measured gaps in McCleskey et al., J. Appl. Phys. 113, 013515, 2013).", "With spin–orbit coupling a gap in r²SCAN+U is usually too narrow, so it needn't be nearer the real one than the gap without.", "r²SCAN+U can choose the wrong magnetic order, or give one to a crystal that really has none."], "caution": "Some of these results are doubtful; see the notes after them.", "structure": {"cell": {"a": 11.281}, "sites": [["Fr", "8c", 0.25, 0.25, 0.25], ["Li", "4a", 0, 0, 0], ["Pu", "4b", 0.5, 0.5, 0.5], ["Br", "24e", 0.2455, 0, 0]], "relaxed_in": "r²SCAN+U (U = 1 eV on Pu)", "before_relaxation": {"source": "a guess, made by putting other elements into another crystal's structure, with its cell estimated from like compounds, by learned potentials and a fit to DFT's volumes", "space_group": "Fm-3m", "cell": {"a": 11.297}, "sites": [["Fr", "8c", 0.25, 0.25, 0.25], ["Li", "4a", 0, 0, 0], ["Pu", "4b", 0.5, 0.5, 0.5], ["Br", "24e", 0.2448, 0, 0]]}}, "values": {"formation_energy_eV_per_atom": -1.994, "energy_above_hull_meV_per_atom": 0, "band_gap_eV": 1.99, "gap_is_direct": true, "least_direct_gap_eV": 1.99, "density_g_per_cm3": 5.44, "volume_Å3_per_atom": 35.89, "magnetic_order": "ferromagnetic", "kind_of_order_is_decided_in_this_method": false, "net_moment_μB_per_formula_unit": 5.0, "band_gap_with_spin_orbit_eV": 1.7, "dimensions_of_bonding": 3, "is_polar": false, "nearest_neighbours_Å": {"Li–Br": 2.77, "Pu–Br": 2.87, "Fr–Br": 3.99}, "neighbours": {"Fr": "12 Br at 3.99 Å [FrBr₁₂ cuboctahedron]", "Li": "6 Br at 2.77 Å [LiBr₆ octahedron]", "Pu": "6 Br at 2.87 Å [PuBr₆ octahedron]", "Br": "1 Li at 2.77 Å, 1 Pu at 2.87 Å and 4 Fr at 3.99 Å"}, "lowest_mixture_of_other_formulas": [{"formula": "Fr2PuBr5", "space_group": "Pnma", "share_of_atoms": 0.8, "formation_energy_eV_per_atom": -2.037, "structure_is_by_analogy": true}, {"formula": "LiBr", "space_group": "P6_3mc", "share_of_atoms": 0.2, "formation_energy_eV_per_atom": -1.743, "structure_is_from": "the Materials Project"}], "energy_above_that_mixture_meV_per_atom": -16}, "notes_on_the_results": {"notes": ["Through its 6 Br, Li shares corners with 6 Pu. Through its 6 Br, Pu shares corners with 6 Li. That count leaves out Fr.", "The formation energy is relative to bcc Fr (a calculated form, as the solid has never been made), bcc Li, Pu's fitted energy and solid Br₂.", "The LiBr in the mixture lies 7 meV per atom below its usual form, which is in space group Fm-3m (COD 9008664).", "The relaxed crystal is itself among the listed phases, one built by analogy with a form of Cs₂LiCeBr₆.", "The magnetic order is undecided, since the lowest states are too close to rank with confidence. The spins lie 8.0 Å or more apart and hardly couple, so they would be paramagnetic at all but the lowest temperatures.", "An order of the f orbitals shifts atoms by up to 0.02 Å, which is averaged out in the structure that is given.", "Occupations of the f shells' natural orbitals, out of 1 for each spin, with U = 1 eV on Pu: Pu, majority 1.00 × 3, 0.99 × 2, 0.07 × 2 and minority 0.04 × 2, 0.03, 0.02 × 3, 0.00. These 5f orbitals are found without spin–orbit coupling, which would mix them, so the real states are combinations of them.", "The electrons with a U may settle in several states, and this is the lowest that a search found in this cell. The orbitals with a U have less symmetry than the starting structure, and the atoms were free to follow.", "The band gap is direct, at X. Both edges of the gap belong to the majority spin. The valence bands are as high at W, to within 0.01 eV."]}, "run_times": {"relaxation_and_ground_state": ["r²SCAN+U single point, 12 runs (spin-polarised): from 22 s (10 atoms, 16 k-points, light settings) to 79 s (20 atoms, 16 k-points, light settings) on 4 vCPUs (Intel Xeon), summing to 7.6 min.", "r²SCAN+U search for the lowest filling of the orbitals, 3 runs (10 atoms, 2×2×2 k-mesh, spin-polarised, light settings): 20 s to 2.6 min each on 4 vCPUs (Intel Xeon), summing to 5.1 min.", "r²SCAN+U relaxation, 3 runs (10 atoms, 3×3×3 k-mesh, spin-polarised): from 75 s (2 steps) to 4.2 min (8 steps) on 4 vCPUs (Intel Xeon), summing to 8.2 min.", "r²SCAN+U relaxation, 3 runs (spin-polarised, 2 steps): from 42 s (10 atoms, 128 k-points) to 74 s (20 atoms, 64 k-points) on 16 vCPUs, summing to 2.8 min.", "r²SCAN+U single point with band energies, 2 runs (10 atoms, 128 k-points, spin-polarised): 34 s (bands at 29 k-points) and 34 s (bands at 15 k-points) on 16 vCPUs (Intel Xeon).", "r²SCAN+U single point with band energies (10 atoms, 16 k-points, bands at 11 k-points, spin-polarised): 39 s on 4 vCPUs (Intel Xeon).", "r²SCAN+U+SOC single point with band energies, 2 runs (10 atoms, 16 k-points): 71 s (bands at 11 k-points) and 1.9 min (with a search for the band edges over many further k-points) on 16 vCPUs.", "Together these used 3.3 vCPU-hours."]}}